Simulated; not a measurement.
{"formula": "Rb3CdH5", "space_group": "I4/mcm", "property": "spin–orbit splittings at the band edges", "method": {"name": "r²SCAN with spin–orbit coupling", "program": "dft", "known_error": "In our tests on 11 semiconductors with no atom heavier than tellurium, r²SCAN's split-off energies were typically 5% under the measured ones (in Carrier and Wei, arXiv:cond-mat/0403409), while its gaps are usually too narrow, and its spin splittings have had only one test against measurement (Sakano et al., arXiv:1205.3005)."}, "notes": ["The bands, and so the gap, were made self-consistent with spin–orbit coupling, with no atom moved.", "The crystal has an inversion, which with time reversal keeps every level twofold, so no band's spins are split.", "Coordinates of k are in the reciprocal axes of the conventional cell.", "The remaining notes are on the crystal's structure and ground state.", "The gap in r²SCAN is typically 20 to 30% too narrow, by our tests."], "values": {"r²SCAN_gap_without_the_coupling_eV": 3.58, "r²SCAN_gap_with_the_coupling_eV": 3.58, "valence_top_at": "Γ", "conduction_bottom_at": "near k = (0.26, 0, 0.01)", "valence_spin_splitting_meV": 0, "valence_spin_splitting_coefficient_α_eV_Å": 0, "conduction_spin_splitting_meV": 0, "conduction_spin_splitting_coefficient_α_eV_Å": 0}, "structure": {"cell": {"a": 7.958, "c": 12.14}, "sites": [["Rb", "4a", 0, 0, 0.25], ["Rb", "8h", 0.1797, 0.6797, 0], ["Cd", "4b", 0, 0.5, 0.25], ["H", "4c", 0, 0, 0], ["H", "16l", 0.1295, 0.6295, 0.3409]], "relaxed_in": "r²SCAN", "starting_structure": "a calculated one from the Alexandria database"}, "ground_state": {"method": "r²SCAN", "program": "dft", "energy_above_hull_meV_per_atom": 0, "magnetic_order": "none"}, "notes_on_the_results": {"notes": ["Without the coupling, neither edge is a threefold level that lies clear of the other bands, so no split-off energy is given."]}, "run_times": {"this_property": ["r²SCAN+SOC single point with band energies (18 atoms, 3×3×3 k-mesh, with a search for the band edges over many further k-points): 10 s on 16 vCPUs (AMD EPYC)."]}}